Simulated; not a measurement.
{"material": "amorphous Si₆₉Zr₂₄B₇ oxynitride with 30% N", "nominal_atomic_percent": {"B": 2.58, "N": 18.92, "O": 44.16, "Si": 25.47, "Zr": 8.86}, "how_its_cells_were_made": "The learned potential PET-MAD-S 1.6 cooled 6 melts of about 100 atoms (starting temperature 4100 to 4400 K) at 110 to 120 K/ps, with its pressure corrected to DFT's, to 45% of their starting temperature, and then to 300 K in a few ps. VASP, in r²SCAN+rVV10 without spin, then relaxed each glass's atoms and volume at 0 K. Springs kept the hot anions from pairing. So fast a quench leaves more disorder than a real glass has, and the composition may really crystallise or unmix.", "caution": "Some of these results are doubtful; see the notes after them.", "cell": "Number 3 of 6. One cell's values scatter about the glass's.", "atoms_in_the_cell": {"B": 3, "N": 19, "O": 44, "Si": 26, "Zr": 8}, "structure": {"method": "A learned potential's quench, last relaxed in r²SCAN+rVV10 by our DFT code.", "cubic_cell_side_angstrom": 10.912, "positions_angstrom": {"B": [[5.12, 7.46, 4.84], [9.05, 5.59, 9.34], [1.43, 0.26, 9.03]], "N": [[6.87, 1.01, 8.29], [2.68, 0.25, 2.0], [9.87, 5.64, 8.15], [1.68, 0.54, 10.41], [4.65, 5.14, 1.25], [1.73, 1.89, 4.7], [3.82, 10.85, 4.38], [9.83, 0.67, 0.53], [10.05, 7.9, 6.57], [7.33, 2.2, 5.57], [8.76, 9.75, 1.79], [6.02, 4.48, 4.01], [0.38, 3.0, 10.81], [6.9, 1.92, 3.07], [4.56, 6.57, 4.07], [0.51, 4.13, 4.26], [6.26, 3.36, 8.23], [2.18, 3.74, 2.33], [10.34, 4.78, 2.07]], "O": [[2.56, 0.72, 6.66], [1.49, 9.03, 0.8], [3.27, 7.29, 0.27], [4.95, 5.25, 6.46], [6.41, 2.02, 0.1], [4.88, 1.83, 6.33], [7.78, 10.14, 10.08], [1.12, 5.64, 6.58], [0.28, 3.08, 6.68], [10.22, 2.15, 2.57], [9.83, 8.23, 3.76], [9.41, 10.8, 8.19], [10.04, 8.91, 10.3], [5.59, 7.49, 0.68], [9.81, 5.65, 10.52], [1.29, 6.53, 3.08], [5.78, 8.18, 5.65], [1.38, 5.52, 0.54], [1.48, 4.65, 8.93], [3.29, 4.18, 4.74], [4.82, 5.99, 9.4], [9.55, 7.22, 1.42], [0.14, 0.37, 5.88], [3.9, 9.76, 10.87], [1.06, 7.2, 8.97], [0.85, 1.32, 8.24], [1.4, 9.91, 8.51], [6.74, 10.5, 5.04], [5.47, 0.17, 1.92], [9.77, 5.5, 5.57], [8.89, 0.39, 3.87], [8.65, 3.83, 3.93], [7.72, 5.19, 1.45], [7.39, 7.55, 2.96], [4.56, 2.55, 1.87], [7.73, 5.6, 9.4], [8.51, 2.75, 9.64], [7.57, 6.37, 6.82], [7.24, 9.4, 7.46], [1.26, 9.03, 5.3], [4.78, 10.23, 6.83], [0.26, 10.85, 2.67], [4.18, 8.96, 2.42], [3.01, 3.54, 10.77]], "Si": [[1.53, 4.15, 10.44], [9.1, 10.01, 0.14], [4.56, 6.27, 0.01], [7.14, 3.26, 4.17], [3.68, 3.78, 1.34], [9.15, 6.47, 6.81], [4.14, 10.61, 2.75], [4.68, 5.03, 4.9], [1.09, 5.2, 2.19], [10.06, 3.62, 3.25], [6.34, 2.12, 7.02], [4.02, 0.5, 5.98], [9.22, 5.62, 1.14], [1.11, 1.61, 6.42], [4.27, 8.47, 0.88], [6.95, 2.33, 9.46], [0.68, 5.85, 8.19], [6.16, 9.63, 6.28], [7.81, 10.54, 8.49], [8.79, 8.23, 2.54], [0.13, 4.48, 5.86], [5.94, 1.7, 1.66], [7.45, 0.89, 4.39], [2.44, 10.32, 0.48], [2.08, 3.38, 4.05], [9.59, 0.32, 2.37]], "Zr": [[6.19, 5.41, 8.04], [1.64, 10.82, 4.2], [0.52, 7.62, 10.83], [10.18, 1.78, 9.69], [10.86, 9.67, 7.14], [0.31, 7.39, 4.8], [6.2, 5.98, 2.5], [1.01, 1.59, 1.32]]}}, "density": {"method": "The volume that VASP's r²SCAN+rVV10 gave after the learned potential's quench.", "known_error": "It was 4% from the measured density (root mean square) in 45 oxide glasses and dense films.", "g_per_cm3": 3.15}, "thermal_conductivity": {"method": "Calculated by the harmonic theory of Allen and Feldman, in r²SCAN+rVV10 without spin, by our plane-wave PAW DFT code. That relaxed the cell's atoms again at its volume, to 0.003 eV/Å, and found its force constants by perturbation theory, at 500 eV and Γ. They were interpolated to 4×4×4 wavevectors, with the long-ranged forces of the Born charges. A mode's diffusivity sums its couplings to the others by the heat flux, and we gave that sum's delta function a Gaussian's standard deviation of 1.5 meV, which is four spacings of the lower half of the modes. The modes have Bose–Einstein statistics, and the structure is frozen at every temperature. Anharmonicity, the long free paths of sound waves, any electrons' heat and a film's interfaces are left out.", "known_error": "It usually reads low, and it failed its check on films. For about 55 bulk oxide glasses at room temperature, it gave a median 0.8 of the measured value, and 0.65 to 1.1 for eight in ten. About a quarter of those were measured as diffusivities, which we multiplied by our own heat capacities. For 19 oxide and nitride films the median was 0.8 too, but that range was 0.5 to 1.6, and it predicted the changes between one laboratory's films no better than assuming none. In–Zn and In–Ga–Zn oxides read 0.45 to 0.75, and no oxide of Hf or Zr could be checked. Other temperatures are nearly unchecked, and the cold values can be much lower still, as Si₃N₄'s was at 100 K.", "at_300_k_w_per_m_k": 0.822, "along_x_y_and_z_at_300_k_w_per_m_k": [0.696, 0.796, 0.975], "by_temperature_w_per_m_k": {"100 K": 0.382, "150 K": 0.545, "200 K": 0.664, "250 K": 0.753, "300 K": 0.822, "400 K": 0.919, "500 K": 0.979, "600 K": 1.02}}, "dielectric_response": {"method": "Perturbation theory in r²SCAN+rVV10 by our DFT code, on a shifted 2×2×2 mesh, with the ions' part from the harmonic modes at Γ. One soft mode can dominate that part in a cell.", "known_error": "These weren't themselves checked against measurements. In 356 oxide cells both constants were a median 2% above those of a method in VASP, whose static constant erred by about 25% against measured oxides. That one was 1.6 to 1.8 times too high for five of nine films with much La or Zr, and only 0.4 to 0.6 of the four highest measured constants, those of Nb₂O₅, SrTa₂O₆, LaLuO₃ and a bismuth borate.", "electronic_dielectric_constant": 3.22, "static_dielectric_constant": 7.98, "mean_born_charges_e": {"B": 2.12, "N": -2.29, "O": -1.94, "Si": 3.35, "Zr": 4.44}}, "notes_on_the_results": {"caution": ["In this cell, as last relaxed in r²SCAN+rVV10 by our DFT code, boron has only two neighbours within 2 Å at 1 of 3 sites. The learned potential's fast quench often leaves such atoms, which a real glass needn't have. In r²SCAN+rVV10, cells with them typically have a harmonic mode at 1,800 to 2,100 cm⁻¹, which cells without them lack."]}, "run_times": ["r²SCAN+rVV10 relaxation, perturbation theory with a field and Allen–Feldman sums in our DFT code (100 atoms): 437 s on 16 vCPUs (AMD EPYC)."]}